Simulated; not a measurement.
{"formula": "MoO3", "space_group": "P6_3", "property": "lattice thermal conductivity", "of": {"temperature_K": 600}, "method": {"name": "the phonons' Boltzmann equation with three-phonon, four-phonon and isotope scattering, and wave-like tunnelling between branches, on forces from r²SCAN", "program": "The DFT code, phono3py 4.13 and FourPhonon 1.3, with our own scripts for the force constants", "known_error": "In our test of r²SCAN near 300 K on 7 crystals with such strongly damped phonons, it was typically a factor of 1.4 from the measured value, and mostly too low."}, "notes": ["The conductivity is a mean over directions, for the perfect lattice as it is at 0 K, whether or not that survives to this temperature.", "The force constants were fitted to the forces in 170 randomly displaced supercells, with Born charges found by perturbation theory with r²SCAN.", "The strongest bonds set the cubic forces' share, which says little of a loosely held atom.", "The carriers' medians are weighted by the heat that each mode carries, and that of the free path needn't be the product of the other two. These medians follow whichever modes still carry the heat, so more scattering can raise them.", "Branches are counted from the lowest at each wavevector.", "The phonons' mesh has 1,331 wavevectors, and a listed mode's share of the heat is that of all its equivalent wavevectors together. The modes nearest Γ also stand for the longer waves that the mesh misses, so their shares, and those of the lowest frequencies, depend on the mesh.", "Tunnelling between branches is in the conductivity, and is left out of the shares of the heat and of the medians.", "Wavevectors q are in the reciprocal axes of the conventional cell.", "The remaining notes are on the crystal's structure and ground state.", "The gap in r²SCAN is typically 20 to 30% too narrow, by our tests."], "caution": "Some of these results are doubtful; see the notes after them.", "values": {"conductivity_W_per_m_K": 3.9, "conductivity_by_axis_W_per_m_K": {"a": 3.7, "b": 3.7, "c": 4.4}, "isotopically_pure_conductivity_W_per_m_K": 3.9, "conductivity_in_100_nm_grains_W_per_m_K": 3.1, "conductivity_by_axis_within_one_100_nm_grain_W_per_m_K": {"a": 2.8, "b": 2.8, "c": 3.8}, "frequency_below_which_heat_is_carried_in_100_nm_grains_cm-1": {"50%": 89, "90%": 280}, "percent_of_heat_by_the_lowest_three_branches_in_100_nm_grains": 76, "lattice_thermal_diffusivity_mm2_per_s": 1.3, "isochoric_heat_capacity_MJ_per_m3_K": 3.06, "heat_carriers": {"median_free_path_nm": 15, "median_speed_km_per_s": 3.2, "median_lifetime_ps": 4.1, "percent_of_heat_capacity_that_carries_half_the_heat": 0.91}, "frequency_below_which_heat_is_carried_cm-1": {"50%": 77, "90%": 241}, "percent_of_heat_by_frequency_cm-1": {"0 to 50": 31, "50 to 100": 37, "100 to 150": 16, "150 to 200": 5, "200 to 250": 2, "250 to 300": 2, "300 to 350": 1, "350 to 400": 1, "over 400": 5}, "percent_of_heat_by_branch": {"1": 22, "2": 31, "3": 29, "4": 3, "5": 3, "6": 1, "7 to 24": 11}, "modes_that_carry_the_most_heat": [{"branch": 2, "at": "q = (1/11, 0, 1/11)", "equivalent_wavevectors": 12, "frequency_cm-1": 37, "speed_km_per_s": 3.6, "lifetime_ps": 28, "percent_of_heat": 6.3}, {"branch": 3, "at": "q = (1/11, 0, 0)", "equivalent_wavevectors": 6, "frequency_cm-1": 39, "speed_km_per_s": 5.3, "lifetime_ps": 20, "percent_of_heat": 5.7}, {"branch": 1, "at": "q = (1/11, 0, 0)", "equivalent_wavevectors": 6, "frequency_cm-1": 23, "speed_km_per_s": 3.2, "lifetime_ps": 42, "percent_of_heat": 4.3}, {"branch": 2, "at": "q = (1/11, 0, 0)", "equivalent_wavevectors": 6, "frequency_cm-1": 31, "speed_km_per_s": 4.3, "lifetime_ps": 23, "percent_of_heat": 4.3}, {"branch": 3, "at": "q = (1/11, 0, 1/11)", "equivalent_wavevectors": 12, "frequency_cm-1": 58, "speed_km_per_s": 5.8, "lifetime_ps": 7.0, "percent_of_heat": 4.0}, {"branch": 3, "at": "q = (0, 0, 1/11)", "equivalent_wavevectors": 2, "frequency_cm-1": 43, "speed_km_per_s": 6.5, "lifetime_ps": 17, "percent_of_heat": 2.4}, {"branch": 1, "at": "q = (1/11, 0, 1/11)", "equivalent_wavevectors": 12, "frequency_cm-1": 30, "speed_km_per_s": 3.0, "lifetime_ps": 14, "percent_of_heat": 2.2}, {"branch": 2, "at": "q = (1/11, 1/11, 1/11)", "equivalent_wavevectors": 12, "frequency_cm-1": 52, "speed_km_per_s": 3.4, "lifetime_ps": 11, "percent_of_heat": 1.8}], "heat_capacity_weighted_anharmonic_linewidth_percent_of_frequency": 4.0, "cubic_forces_at_classical_thermal_displacements_percent_of_harmonic": 20, "four_phonon_percent_of_heat_carrying_phonons_scattering": 11, "tunnelling_percent_of_conductivity": 12}, "structure": {"cell": {"a": 4.937, "c": 4.629}, "sites": [["Mo", "2b", "1/3", "2/3", 0], ["O", "6c", 0.0007, 0.3733, 0.8224]], "relaxed_in": "r²SCAN", "starting_structure": "a calculated one from the Alexandria database"}, "ground_state": {"method": "r²SCAN", "program": "dft", "energy_above_hull_meV_per_atom": 52, "magnetic_order": "none"}, "notes_on_the_results": {"notes": ["The conductivity would be 11% higher without four-phonon scattering, and 1% lower in the relaxation-time approximation.", "Our own correction for the longest sound waves, which phono3py's mesh samples poorly, gives 11% of the conductivity.", "The grains' walls are taken to scatter every phonon. The conductivity in grains includes 0.45 W/(m K) of tunnelling, which was calculated again with the walls' scattering added to the modes' widths. The values by axis within one grain include tunnelling.", "Tunnelling isn't calculated again for the mean values without four-phonon scattering and with one isotope of each element, but is held at 0.45 W/(m K).", "By the fitted force constants, the lowest optical mode at Γ is 156 cm⁻¹, moving the atoms mostly perpendicular to c, with 52% of its kinetic energy on Mo and 48% on O; and the lowest mode of the waves that double the cell, at M, is 73 cm⁻¹, moving the atoms mostly perpendicular to c, with 66% of its kinetic energy on Mo and 34% on O. A mode can be low because its atoms are heavy, so these shares needn't show which atom is held most loosely.", "At 600 K its phonons are strongly damped. Heat then also shifts their frequencies, which is left out, and can change the value by a third or more.", "A separate calculation of its harmonic spectrum, by frozen waves, found no imaginary mode at its own wavevectors.", "The remaining notes are on the crystal's structure and ground state.", "The crystal lies 52 meV per atom above another structure of this formula, one from the Materials Project in space group P2_1/c.", "Another structure of this formula, a measured one (COD 9014987) in space group Pnma, lies 24 meV per atom below the crystal."]}, "run_times": {"this_property": ["Drawing of randomly displaced supercells: 1 s on 4 vCPUs (AMD EPYC).", "r²SCAN single point, 174 runs: from 7 s (24 atoms, 12 k-points) to 23 s (40 atoms, 12 k-points) on 4 vCPUs (AMD EPYC), summing to 37 min.", "r²SCAN DFPT permittivity and Born charges with their ground state (8 atoms, 6×6×6 k-mesh, further k-points of its own for the field's response): 8 s on 16 vCPUs (AMD EPYC).", "phono3py and FourPhonon, phonon Boltzmann transport with three-phonon scattering and randomly sampled four-phonon processes, after a fit of force constants to given forces (8 atoms, 1,331 three-phonon q-points): 4.3 min on 16 vCPUs (AMD EPYC).", "Together these used 3.6 vCPU-hours."]}}